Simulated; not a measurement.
{"formula": "Sr3Co2WO9", "space_group": "C2/m", "property": "refractive index and optical absorption", "method": {"name": "r²SCAN+U by independent particles, moved to HSE06's gap, without excitons, local fields, phonons or spin–orbit coupling", "program": "dft", "known_error": "We have no test on magnets, and in our tests on 54 other crystals with direct gaps over 1.2 eV, it missed the refractive index measured below the gap by 3% on average."}, "notes": ["In a magnet one shift for all transitions is crude, and those within an ion's own shell, which colour many such crystals, are missing. If p, d or f levels of W form a band edge, spin–orbit coupling mixes them, which can brighten a weak or forbidden transition, though not one that parity forbids, and can shrink the spread between polarisations.", "The onsets share the error of HSE06's gap. In our tests on 44 magnetic insulators of 3d metals, HSE06 missed the measured gap, mostly an edge of absorption, by 0.7 eV on average, and was usually too wide.", "The remaining notes are on the crystal's structure and ground state.", "In our tests on oxides, the gap in r²SCAN with a U missed measured ones by 0.5 eV on average, and was about as often too wide as too narrow.", "r²SCAN+U can choose the wrong magnetic order, or give one to a crystal that really has none."], "values": {"refractive_index_at_long_wavelengths": 2.28, "electronic_permittivity": 5.19, "refractive_index_at_589_nm": 2.44, "refractive_index_at_589_nm_by_polarisation": {"along c": 2.41, "along b": 2.45, "perpendicular to the bc plane": 2.48}, "birefringence_at_long_wavelengths": 0.019, "birefringence_at_589_nm": 0.068, "abbe_number": null, "onset_of_direct_absorption_at_1_per_μm_eV": 2.62, "onset_above_band_gap_eV": 0.34, "onset_of_direct_absorption_at_10_per_μm_eV": 2.98, "direct_absorption_at_589_nm_per_μm": 0, "efficiency_of_an_ideal_solar_cell_0.5_μm_thick_by_direct_absorption_percent": 8.8}, "structure": {"cell": {"a": 9.607, "b": 16.564, "c": 5.598, "beta": 125.48}, "sites": [["Sr", "4i", 0.2609, 0, 0.7614], ["Sr", "8j", 0.2439, 0.3396, 0.7434], ["Co", "2a", 0, 0, 0], ["Co", "2d", 0, 0.5, 0.5], ["Co", "4g", 0, 0.3391, 0], ["W", "4h", 0, 0.1683, 0.5], ["O", "4i", 0.2384, 0, 0.2005], ["O", "8j", 0.0176, 0.4159, 0.2684], ["O", "8j", 0.0226, 0.0872, 0.2832], ["O", "8j", 0.0227, 0.2493, 0.2798], ["O", "8j", 0.2425, 0.168, 0.7856]], "relaxed_in": "r²SCAN+U (U = 2.3 eV on Co and 3 eV on W)", "starting_structure": "a calculated one from the Materials Project"}, "ground_state": {"method": "r²SCAN+U", "program": "dft", "energy_above_hull_meV_per_atom": 16, "magnetic_order": "ferrimagnetic", "kind_of_order_is_decided_in_this_method": false}, "notes_on_the_results": {"notes": ["Every transition is moved up by 1.08 eV, which makes the least direct gap 2.58 eV, as in HSE06. The band gap in HSE06 is 2.27 eV, and without a phonon or the flip of a spin nothing is absorbed between the two.", "The transition across r²SCAN+U's least direct gap, at Γ, is forbidden or nearly so: its Kane energy 2|p|²/m is under 0.01 eV. The first transition at that point whose mean Kane energy is 1 eV or more lies 1.87 eV higher.", "Some polarisation reaches 1 per μm at 2.60 eV, and at 2.80 eV all of them do, a spread of 0.20 eV. The first polarisation lies nearly perpendicular to the bc plane and the last along b, 90° apart.", "Up to 10 eV, the mean ε₂, smoothed by 0.1 eV, has peaks of 5.2 at 4.3 eV and 5.6 at 6.4 eV.", "The mean index rises by 0.2326 from 656 to 486 nm, for an Abbe number of 6.2, which doesn't count, since the crystal absorbs at or near those wavelengths.", "Sunlight (AM1.5G) offers 9.4 mA/cm² above the band gap of 2.27 eV, of which a film 500 nm thick on a mirror, with no reflection at its front, absorbs 4.9 by direct transitions. With only the radiative loss of a perfect absorber with that gap, a film's efficiency would be 8.8%.", "The remaining notes are on the crystal's structure and ground state.", "The crystal's relaxation began in space group Immm with 30 atoms in the primitive cell, and didn't keep that symmetry."]}, "run_times": {"this_property": ["HSE06 single point with band energies (30 atoms, 36 k-points, bands at 8 k-points, spin-polarised): 1.7 min on 16 vCPUs (AMD EPYC).", "r²SCAN+U single point with independent-particle optics (30 atoms, 120 k-points, 60-point k-mesh for the optics, 278 bands, k·p interpolation between the k-points, spin-polarised): 2.4 min on 16 vCPUs (AMD EPYC).", "r²SCAN+U single point with independent-particle optics (30 atoms, 120 k-points, 1 k-point for the optics, 101 empty bands, spin-polarised): 2.2 min on 16 vCPUs (AMD EPYC).", "Together these used 1.7 vCPU-hours."]}}